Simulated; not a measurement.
{"formula": "Ba2InGaO5", "space_group": "Cmc2_1", "property": "orbital make-up of the electronic states", "method": {"name": "r²SCAN, with Löwdin's projections of the states", "program": "our DFT code", "known_error": "In our tests on 61 crystals, our DFT code and VASP agreed within 0.05 eV on a centre and 1 point on a share nine times in ten, but another choice of orbitals often changes a share by 10 to 60% of itself, and typically moves a centre by 0.1 eV, or by 0.3 for an early metal's d and 0.7 for a metal's p."}, "notes": ["Our DFT code projects the states on free atoms' orbitals, made orthogonal by Löwdin's method, and our own script averages over energy, so counts and shares are approximate.", "A shell's centre is the mean energy of the middle 80% of its filled states, over all its element's atoms, and its marks are the means around their 10% and 90% points. Its count includes its share of the bonds, so a formally empty shell has one too.", "What a shell has below the lowest energy that is counted, as in the 2s bands of N, O and F, is left out, so its count can be short.", "Energies are from the valence-band top, and states are counted down to −12 eV, or −17 for Ba 5p, In 5s and Ga 4s. A shell may have gaps between its marks, so its centre is a mean and needn't be a level. Weight in a distant band can pull a mark far out, and the centre too.", "The shares of the highest filled and the lowest empty state are means over any states that are degenerate with them. Those within 0.3 eV can differ, since a flatter band nearby can outweigh that state.", "The empty d shell of Ba is projected on for the shares, and not for the counts.", "The d shell of Ba is wide enough to take in part of the neighbours' states, so its weight in the filled states can be too high.", "These states are calculated without spin–orbit coupling, which would split Ba 5p and In 5p.", "The remaining notes are on the crystal's structure and ground state.", "The gap in r²SCAN is typically 20 to 30% too narrow, by our tests."], "caution": "Some of these results are doubtful; see the notes after them.", "values": {"filled_shells": {"Ba 5p": {"electrons_per_atom": 5.9, "centre_eV": -10.31, "lower_mark_eV": -11.1, "upper_mark_eV": -9.1}, "In 5s": {"electrons_per_atom": 0.7, "centre_eV": -4.39, "lower_mark_eV": -11.2, "upper_mark_eV": -3.0}, "In 5p": {"electrons_per_atom": 0.8, "centre_eV": -2.37, "lower_mark_eV": -4.8, "upper_mark_eV": -1.1}, "Ga 4s": {"electrons_per_atom": 0.5, "centre_eV": -5.24, "lower_mark_eV": -6.1, "upper_mark_eV": -4.1}, "Ga 4p": {"electrons_per_atom": 0.8, "centre_eV": -3.12, "lower_mark_eV": -5.4, "upper_mark_eV": -1.5}, "O 2p": {"electrons_per_atom": 5.1, "centre_eV": -1.49, "lower_mark_eV": -4.1, "upper_mark_eV": -0.2}}, "shares_within_0.3_eV_of_the_valence_band_top_percent": {"O 2p": 90, "Ba 5d": 3, "the rest": 6}, "shares_within_0.3_eV_of_the_conduction_band_bottom_percent": {"O 2p": 14, "Ga 4s": 12, "In 5s": 11, "Ba 5d": 7, "Ga 4p": 5, "In 5p": 1, "the rest": 50}, "shares_of_the_highest_filled_state_percent": {"O 2p": 93, "Ba 5d": 2, "the rest": 4}, "shares_of_the_lowest_empty_state_percent": {"Ga 4s": 11, "O 2p": 11, "In 5s": 11, "Ba 5d": 6, "Ga 4p": 5, "In 5p": 1, "the rest": 55}}, "structure": {"cell": {"a": 3.409, "b": 15.148, "c": 11.095}, "sites": [["Ba", "4a", 0, 0.1105, 0], ["Ba", "4a", 0, 0.134, 0.3605], ["In", "4a", 0, 0.2115, 0.6504], ["Ga", "4a", 0, 0.4431, 0.2369], ["O", "4a", 0, 0.0524, 0.6568], ["O", "4a", 0, 0.2906, 0.0259], ["O", "4a", 0, 0.3217, 0.2791], ["O", "4a", 0, 0.3488, 0.6738], ["O", "4a", 0, 0.4998, 0.3803]], "relaxed_in": "r²SCAN", "starting_structure": "a calculated one from the Alexandria database"}, "ground_state": {"method": "r²SCAN", "program": "our DFT code", "energy_above_hull_meV_per_atom": 90, "magnetic_order": "none"}, "notes_on_the_results": {"notes": ["The highest energy at which Ba 5p holds most of the states is −9.30 eV, and the next band begins 3.20 eV above that.", "The rest of the states lies in shells that aren't named, such as most elements' outer s, or in no orbital, as between the atoms. At the conduction-band bottom it is so large that the named shells are a poor description. Most metals' empty p shells aren't projected on, so their neighbours' counts and shares take in part of that weight.", "The remaining notes are on the crystal's structure and ground state.", "The crystal lies 90 meV per atom above another structure of this formula, one from the Materials Project in space group Imma."]}, "run_times": {"this_property": ["Our DFT code, r²SCAN single point with density of states, 2 runs (18 atoms, 192 k-points, 1,445-point k-mesh for the density of states): 1.7 to 1.9 min each on 16 vCPUs (AMD EPYC).", "Of these, the runs added for the analysis of the shells (methods run: r²SCAN) used 27 vCPU-minutes.", "Of these, the runs added for the analysis of the band edges (methods run: r²SCAN) used 31 vCPU-minutes.", "A calculation may also rest on runs that weren't added for it."]}}